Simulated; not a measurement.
{"formula": "Na3LaTi2Nb2O12", "space_group": "C2", "property": "orbital make-up of the electronic states", "method": {"name": "r²SCAN, with Löwdin's projections of the states", "program": "our DFT code", "known_error": "In our tests on 61 crystals, our DFT code and VASP agreed within 0.05 eV on a centre and 1 point on a share nine times in ten, but another choice of orbitals often changes a share by 10 to 60% of itself, and typically moves a centre by 0.1 eV, or by 0.3 for an early metal's d and 0.7 for a metal's p."}, "notes": ["Our DFT code projects the states on free atoms' orbitals, made orthogonal by Löwdin's method, and our own script averages over energy, so counts and shares are approximate.", "A shell's centre is the mean energy of the middle 80% of its filled states, over all its element's atoms, and its marks are the means around their 10% and 90% points. Its count includes its share of the bonds, so a formally empty shell has one too.", "What a shell has below the lowest energy that is counted, as in the 2s bands of N, O and F, is left out, so its count can be short.", "Energies are from the valence-band top, and states are counted down to −12 eV. A shell may have gaps between its marks, so its centre is a mean and needn't be a level. Weight in a distant band can pull a mark far out, and the centre too.", "The shares of the highest filled and the lowest empty state are means over any states that are degenerate with them. Those within 0.3 eV can differ, since a flatter band nearby can outweigh that state.", "The rest of the states lies in shells that aren't named, such as most elements' outer s, or in no orbital, as between the atoms. Most metals' empty p shells aren't projected on, so their neighbours' counts and shares take in part of that weight.", "The d shell of La is wide enough to take in part of the neighbours' states, so its weight in the filled states can be too high.", "The f shell of La is empty in the free atom, so its count is mixed in from other states, and its weight in the filled states depends much on the projection.", "The remaining notes are on the crystal's structure and ground state.", "The gap in r²SCAN is typically 20 to 30% too narrow, by our tests."], "structure": {"cell": {"a": 7.685, "b": 7.943, "c": 7.782, "beta": 90.14}, "sites": [["Na", "2a", 0, 0, 0], ["Na", "2a", 0, 0.4735, 0], ["Na", "2b", 0, 0.4676, 0.5], ["La", "2b", 0, 0.9815, 0.5], ["Ti", "4c", 0.2467, 0.7306, 0.7491], ["Nb", "4c", 0.2466, 0.7341, 0.2391], ["O", "4c", 0.0005, 0.2176, 0.2887], ["O", "4c", 0.0023, 0.7948, 0.7755], ["O", "4c", 0.2179, 0.5023, 0.2571], ["O", "4c", 0.2146, 0.2473, 0.0029], ["O", "4c", 0.2215, 0.5039, 0.7412], ["O", "4c", 0.2173, 0.7581, 0.5015]], "relaxed_in": "r²SCAN", "starting_structure": "a calculated one from the Alexandria database"}, "values": {"filled_shells": {"La 5d": {"electrons_per_atom": 1.1, "centre_eV": -2.83, "lower_mark_eV": -4.4, "upper_mark_eV": -1.0}, "La 4f": {"electrons_per_atom": 0.2, "centre_eV": -1.73, "lower_mark_eV": -3.6, "upper_mark_eV": -0.5}, "Ti 3d": {"electrons_per_atom": 2.0, "centre_eV": -3.17, "lower_mark_eV": -4.5, "upper_mark_eV": -1.5}, "Nb 4d": {"electrons_per_atom": 2.5, "centre_eV": -3.74, "lower_mark_eV": -4.7, "upper_mark_eV": -2.0}, "O 2p": {"electrons_per_atom": 4.9, "centre_eV": -2.24, "lower_mark_eV": -4.3, "upper_mark_eV": -0.6}}, "shares_within_0.3_eV_of_the_valence_band_top_percent": {"O 2p": 97, "La 5d": 1, "the rest": 1}, "shares_within_0.3_eV_of_the_conduction_band_bottom_percent": {"Ti 3d": 55, "Nb 4d": 36, "O 2p": 6, "La 4f": 1, "La 5d": 1, "the rest": 1}, "shares_of_the_highest_filled_state_percent": {"O 2p": 98, "the rest": 1}, "shares_of_the_lowest_empty_state_percent": {"Ti 3d": 57, "Nb 4d": 39, "O 2p": 3, "La 5d": 1, "the rest": 1}}, "ground_state": {"method": "r²SCAN", "program": "our DFT code", "energy_above_hull_meV_per_atom": 16, "magnetic_order": "none"}, "run_times": {"this_property": ["Our DFT code, r²SCAN single point with density of states (20 atoms, 100 k-points, 700-point k-mesh for the density of states): 1.9 min on 16 vCPUs (Intel Xeon)."]}}